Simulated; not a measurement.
{"formula": "PtIrSe4", "space_group": "P2/m", "property": "Bader charges", "method": {"name": "r²SCAN+rVV10, with Bader's analysis of the density", "program": "our DFT code", "known_error": "In our tests on over 100 crystals, our DFT code's and VASP's mean charges of an element differed by 0.01 e in the median, and by about 0.3 e at most, in perchlorates, where our DFT code's match a calculation with all the electrons."}, "notes": ["A Bader charge is not an oxidation state: in a salt it's usually smaller, and in an alloy it also counts how the atoms share the space.", "Our own script averages the atoms' charges, and gives any maximum of the density on a bond between two like atoms of a non-metal or metalloid to those atoms.", "Electrons between the atoms, as in an electride, count as an atom's unless the density has a maximum there.", "The values leave out spin–orbit coupling."], "values": {"mean_charges_e": {"Pt": 0.13, "Ir": 0.25, "Se": -0.09}, "mean_basin_volumes_Å3": {"Pt": 18.0, "Ir": 17.3, "Se": 21.3}}, "structure": {"cell": {"a": 5.039, "b": 3.72, "c": 6.437, "beta": 90.45}, "sites": [["Pt", "1a", 0, 0, 0], ["Ir", "1f", 0, 0.5, 0.5], ["Se", "2m", 0.2549, 0, 0.3407], ["Se", "2n", 0.2528, 0.5, 0.8311]], "relaxed_in": "r²SCAN+rVV10", "starting_structure": "a calculated one from the Alexandria database"}, "ground_state": {"method": "r²SCAN+rVV10", "program": "our DFT code", "energy_above_hull_meV_per_atom": 20, "magnetic_order": "none"}, "run_times": {"this_property": ["Our DFT code, r²SCAN+rVV10 single point with Bader charges (6 atoms, 700 k-points): 12 s on 16 vCPUs (AMD EPYC)."]}}